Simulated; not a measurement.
{"formula": "Y2Ir3CuGe4", "space_group": "P-4m2", "property": "Mössbauer parameters", "of": {"nucleus": "193Ir"}, "method": {"name": "r²SCAN", "program": "dft", "known_error": "These runs use's own PAW data, which differ from the ground state's."}, "notes": ["Spin–orbit coupling is left out, which can move the gradients at and beside Ir. In our tests it moved some heavy elements' by next to nothing, and Bi's in Bi₂Se₃ by over half."], "caution": "Some of these results are doubtful; see the notes after them.", "values": {"sites": {"Ir1": {"isomer_shift_mm_per_s": 0.01, "quadrupole_splitting_mm_per_s": -1.61, "Vzz_1e21_V_per_m2": -10.4, "asymmetry": 0, "Vzz_axis": "along c"}, "Ir2": {"isomer_shift_mm_per_s": 0.84, "quadrupole_splitting_mm_per_s": 0.4, "Vzz_1e21_V_per_m2": 2.56, "asymmetry": 0.03, "Vzz_axis": "at right angles to c"}}, "mean_isomer_shift_mm_per_s": 0.56}, "structure": {"cell": {"a": 4.183, "c": 10.1}, "sites": [["Y", "2g", 0, 0.5, 0.2533], ["Ir", "1a", 0, 0, 0], ["Ir", "2g", 0, 0.5, 0.6293], ["Cu", "1b", 0.5, 0.5, 0], ["Ge", "1c", 0.5, 0.5, 0.5], ["Ge", "1d", 0, 0, 0.5], ["Ge", "2g", 0, 0.5, 0.8679]], "relaxed_in": "r²SCAN", "starting_structure": "a calculated one from the Alexandria database"}, "ground_state": {"method": "r²SCAN", "program": "dft", "energy_above_hull_meV_per_atom": 53, "magnetic_order": "none"}, "notes_on_the_results": {"notes": ["The parameters are for atoms at rest. Velocities are for the γ ray of 73 keV. The splitting has the sign of eQVzz, for the ground level's tabulated quadrupole moment Q of +751 mb (Stone, IAEA, INDC(NDS)-0833, 2021). A site's number counts its element's sites in the structure's order.", "At Ir2, a coarser mesh of k-points changes the quadrupole splitting by 0.03 mm/s.", "By Löwdin's projections in the DFT code, Ir1's d orbitals hold 8.16 electrons, and dxy + dx²−y² − (dxz + dyz)/2 − dz² is −0.12, with z along the axis of Vzz; Ir2's d orbitals hold 8.15 electrons, and dxy + dx²−y² − (dxz + dyz)/2 − dz² is +0.01, with z along the axis of Vzz. These counts move charge from anions to cations, so they compare only between sites with like neighbours, and to about 0.03 electron. A positive imbalance makes Vzz more positive, but uneven p orbitals, which aren't counted, often outweigh it.", "The isomer shift is against Ir metal, from the density at the nucleus by a straight line that is fitted to the measured shifts of 7 sites. So few sites make the known error itself unsure, and five of them are complex ions, which we calculated in salts of our own choice."]}, "run_times": {"this_property": ["r²SCAN single point with electric field gradients (10 atoms, 2,250 k-points): 1.7 min on 4 vCPUs (Intel Xeon).", "r²SCAN single point with electric field gradients on a coarser k-mesh as a check (10 atoms, 1,024 k-points): 61 s on 4 vCPUs (Intel Xeon).", "r²SCAN single point (10 atoms, 486 k-points): 40 s on 4 vCPUs (AMD EPYC).", "Together these used 13 vCPU-minutes."]}}